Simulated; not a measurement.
{"formula": "SnSe", "space_group": "Pnma", "property": "phonon spectrum", "method": {"name": "harmonic phonons by finite displacements in r²SCAN+rVV10", "program": "The DFT code for the forces and phonopy 4.13 for the interpolation, with our own scripts for the force constants and sums", "known_error": "In our tests of r²SCAN on insulators without moments, the highest optical frequency at Γ, without any longitudinal shift, was typically 1.3% from the measured one (91 crystals) and the entropy at 298 K 1.2% (62), with nine in ten within about 6 and 4%, but one soft polar mode was 30% too low."}, "notes": ["The force constants are from frozen waves at 8 distinct wavevectors, on a superlattice that is at least 8 Å across.", "The LO–TO splitting is from Born charges and ε∞ found by perturbation theory with r²SCAN.", "The sums over the modes are given whether or not the crystal survives to each temperature, and leave out anharmonicity and thermal expansion.", "An instability between the calculated wavevectors could be missed, as could a weak one to a uniform strain.", "The Debye temperature is that of a Debye spectrum with the same mean frequency, and can lie far from the usual one, which rests on the sound waves.", "The dispersion's lines are in the reciprocal axes of the conventional cell, and run from Γ up to the wave that doubles the primitive cell. A point with * is interpolated, which is least sure for the lowest branches, and can make a real mode imaginary. At ζ = 0 the longitudinal modes have their shift for that direction. On a superlattice under 10 Å across, a low mode with * can be off by half or more, as one was in our test of HfVGe. Here the interpolation may well make the lowest modes too soft.", "A negative frequency is an imaginary one.", "Wavevectors q are in the reciprocal axes of the conventional cell.", "The values leave out spin–orbit coupling."], "caution": "Some of these results are doubtful; see the notes after them.", "structure": {"cell": {"a": 11.528, "b": 4.121, "c": 4.577}, "sites": [["Sn", "4c", 0.1179, 0.25, 0.1162], ["Se", "4c", 0.3536, 0.25, 0.0145]], "relaxed_in": "r²SCAN+rVV10", "starting_structure": "a calculated one from the Open Quantum Materials Database"}, "values": {"has_imaginary_modes": false, "highest_frequency_cm-1": 193, "optical_frequencies_at_gamma_cm-1": [35, 35, 52, 54, 58, 61, 70, 76, 77, 117, 125, 134, 136, 141, 144, 150, 151, 151, 158, 159, 193], "frequencies_at_zone_boundary_cm-1": {"q = (1/2, 0, 0)": [24, 24, 24, 24, 38, 38, 56, 56, 70, 70, 74, 74, 121, 121, 138, 138, 147, 147, 151, 151, 158, 158, 192, 192], "q = (0, 0, 1/2)": [42, 42, 51, 51, 52, 52, 56, 56, 77, 77, 87, 87, 141, 141, 144, 144, 146, 146, 159, 159, 175, 175, 188, 188], "q = (1/2, 0, 1/2)": [45, 45, 47, 47, 51, 51, 56, 56, 81, 81, 85, 85, 144, 144, 146, 146, 147, 147, 156, 156, 175, 175, 189, 189], "q = (0, 1/2, 1/2)": [49, 49, 52, 52, 60, 60, 62, 62, 79, 79, 87, 87, 123, 123, 128, 128, 143, 143, 145, 145, 151, 151, 164, 164], "q = (0, 1/2, 0)": [50, 50, 53, 53, 70, 70, 72, 72, 89, 89, 95, 95, 143, 143, 146, 146, 152, 152, 161, 161, 171, 171, 172, 172], "q = (1/2, 1/2, 0)": [51, 51, 51, 51, 71, 71, 71, 71, 93, 93, 93, 93, 146, 146, 146, 146, 155, 155, 155, 155, 173, 173, 173, 173], "q = (1/2, 1/2, 1/2)": [52, 52, 52, 52, 60, 60, 60, 60, 84, 84, 84, 84, 126, 126, 126, 126, 148, 148, 148, 148, 157, 157, 157, 157]}, "dispersion_cm-1": {"(ζ, 0, 0)": {"ζ = 0": [0, 0, 0, 35, 35, 52, 54, 58, 62, 70, 76, 77, 117, 125, 134, 141, 144, 150, 151, 151, 155, 159, 190, 193], "ζ = 1/8*": [6, 7, 11, 34, 34, 53, 53, 58, 63, 70, 76, 77, 118, 125, 135, 141, 145, 150, 151, 151, 155, 159, 191, 193], "ζ = 1/4*": [13, 13, 21, 32, 32, 50, 53, 57, 64, 71, 74, 77, 118, 124, 136, 140, 145, 149, 150, 151, 156, 159, 191, 193], "ζ = 3/8*": [18, 19, 28, 29, 30, 45, 55, 57, 67, 72, 72, 75, 120, 122, 137, 139, 146, 148, 151, 151, 158, 159, 192, 193], "ζ = 1/2": [24, 24, 24, 24, 38, 38, 56, 56, 70, 70, 74, 74, 121, 121, 138, 138, 147, 147, 151, 151, 158, 158, 192, 192]}, "(0, ζ, 0)": {"ζ = 0": [0, 0, 0, 35, 35, 52, 54, 58, 61, 70, 76, 77, 125, 134, 136, 141, 144, 150, 151, 151, 158, 159, 177, 193], "ζ = 1/8*": [-9, 18, 34, 39, 47, 48, 61, 66, 67, 70, 70, 75, 135, 136, 137, 145, 146, 150, 151, 152, 158, 159, 177, 190], "ζ = 1/4*": [8, 35, 45, 52, 60, 63, 65, 70, 71, 74, 80, 90, 136, 141, 144, 148, 150, 150, 151, 157, 160, 161, 177, 184], "ζ = 3/8*": [34, 47, 51, 55, 66, 68, 72, 72, 82, 84, 89, 99, 139, 145, 146, 147, 149, 153, 158, 158, 166, 167, 176, 177], "ζ = 1/2": [50, 50, 53, 53, 70, 70, 72, 72, 89, 89, 95, 95, 143, 143, 146, 146, 152, 152, 161, 161, 171, 171, 172, 172]}, "(0, 0, ζ)": {"ζ = 0": [0, 0, 0, 35, 35, 52, 54, 58, 61, 70, 76, 82, 117, 125, 134, 136, 141, 149, 150, 151, 158, 159, 187, 193], "ζ = 1/8*": [18, 20, 21, 37, 38, 47, 53, 57, 71, 71, 77, 77, 121, 128, 137, 137, 142, 146, 153, 155, 158, 163, 187, 192], "ζ = 1/4*": [34, 34, 37, 42, 43, 46, 54, 57, 72, 75, 79, 82, 129, 134, 139, 141, 143, 146, 155, 157, 167, 168, 187, 191], "ζ = 3/8*": [40, 42, 45, 46, 51, 53, 54, 58, 73, 79, 81, 88, 138, 140, 142, 142, 145, 148, 157, 159, 173, 173, 188, 189], "ζ = 1/2": [42, 42, 51, 51, 52, 52, 56, 56, 77, 77, 87, 87, 141, 141, 144, 144, 146, 146, 159, 159, 175, 175, 188, 188]}}, "density_of_states": {"bin_width_cm-1": 10, "percent_of_modes": [0, 1, 1, 4, 9, 8, 9, 7, 9, 2, 0, 0, 2, 8, 15, 11, 7, 4, 3, 0]}, "mean_frequency_cm-1": 107, "mean_frequency_by_element_cm-1": {"Sn": 90, "Se": 124}, "debye_temperature_of_the_mean_frequency_K": 206, "widest_gap_cm-1": 18, "branch_groups": [{"branches": 12, "range_cm-1": [0, 99], "kinetic_energy_percent": {"Sn": 68, "Se": 32}}, {"branches": 12, "range_cm-1": [117, 193], "kinetic_energy_percent": {"Se": 68, "Sn": 32}}], "zero_point_energy_meV_per_atom": 19.9, "vibrational_free_energy_meV_per_atom": {"50 K": 18, "100 K": 11, "200 K": -19, "298 K": -60, "600 K": -231, "1000 K": -517}, "vibrational_entropy_J_per_K_mol_atoms": {"50 K": 8.6, "100 K": 20.1, "200 K": 35.5, "298 K": 45.0, "600 K": 62.2, "1000 K": 74.9}, "isochoric_heat_capacity_J_per_K_mol_atoms": {"50 K": 12.7, "100 K": 20.1, "200 K": 23.5, "298 K": 24.3, "600 K": 24.8, "1000 K": 24.9}, "isochoric_specific_heat_at_298_K_J_per_g_K": 0.246, "mean_on_site_force_constant_N_per_m": {"Sn": 72, "Se": 81}, "rms_displacement_along_one_axis_at_298_K_Å": null, "rms_displacement_along_one_axis_at_0_K_Å": null, "rms_displacement_by_axis_at_298_K_Å": null}, "measured": ["Measured: Debye temperature 188 K (orthorhombic distorted rock salt, 300 K).", "Measured: heat capacity 50.6 J/(mol K) (298.15 K).", "Measured: heat capacity 50.6 J/(mol K), or 25.3 J/(K·mol of atoms) (298.15 K).", "Measured: heat capacity 12.7 cal/(mol K) (orthorhombic, 300 K).", "Measured: standard entropy 92 J/(mol K), or 46 J/(K·mol of atoms).", "Measured: standard entropy 86.2 J/(mol K) (298 K).", "Measured: standard entropy 89.5 J/(mol K), or 44.8 J/(K·mol of atoms) (298.15 K)."], "ground_state": {"method": "r²SCAN+rVV10", "program": "dft", "energy_above_hull_meV_per_atom": 0, "magnetic_order": "none"}, "notes_on_the_results": {"notes": ["No mode is imaginary at the wavevectors that were calculated. Between them the interpolation dips to 10i cm⁻¹ in a few modes, which is probably its own error. Calculated directly at q = (0, 1/6, 0), where it gave 10i, the lowest mode is 23 cm⁻¹.", "The optical frequencies at Γ are without the shift of the longitudinal modes, which takes none above the highest.", "The zone's boundary is listed only where a wave doubles the cell. The softest mode there has 62% of its kinetic energy on Sn and 38% on Se, and moves the atoms mostly along b.", "The displacements are unsettled and may be far off, and the sums at 50 to 200 K are less sure than the rest, since they rest on the longest waves, which the interpolation makes too soft.", "The remaining notes are on the crystal's structure and ground state.", "The crystal's relaxation began in space group Pmc2_1 with 8 atoms in the primitive cell, and ended within 0.03 Å of the higher symmetry of space group Pnma.", "At its size, the gap in r²SCAN+rVV10 is typically 20 to 40% too narrow, by our tests, and can be under half the real one."]}, "run_times": {"this_property": ["r²SCAN+rVV10 single point, 2 runs (8 atoms): 13 s (120 k-points) and 14 s (128 k-points) on 4 vCPUs (AMD EPYC).", "r²SCAN+rVV10 single point, 35 runs: from 7 s (8 atoms, 128 k-points) to 60 s (48 atoms, 20 k-points) on 16 vCPUs, summing to 10 min.", "r²SCAN DFPT permittivity and Born charges with their ground state (8 atoms, 100 k-points, 440-point k-mesh for the density and further k-points of its own for the field's response): 76 s on 16 vCPUs (AMD EPYC).", "phonopy, phonon spectrum and thermal properties from given force constants (8 atoms): 2 s on 4 vCPUs (AMD EPYC).", "phonopy, phonon density of states from given force constants (8 atoms): 2 s on 4 vCPUs (AMD EPYC).", "phonopy, phonon dispersion from given force constants (8 atoms): 1 s on 4 vCPUs (AMD EPYC).", "Together these used 3.1 vCPU-hours."]}}